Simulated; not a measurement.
{"formula": "Hf3ZrAs4", "space_group": "P3m1", "property": "optical response and colour of a metal", "method": {"name": "r²SCAN", "program": "dft", "known_error": "In our tests on 21 metals, its reflectance near 633 nm missed the measured one by 4 percentage points in the median, but by 19 to 28 in copper, TiN and AuAl₂, and in an earlier test by 38 in VN."}, "notes": ["The spectrum is that of independent particles, without local fields or spin–orbit coupling. The free electrons' damping isn't calculated, but taken as 0.1 eV. The transitions between bands are smeared by 0.1 eV, and their lifetimes, which would smooth peaks and dips, are left out.", "A reflectance is a flat surface's at normal incidence, and the colour is that of its mirror reflection in daylight. They and ε are means over polarisations. The film is free-standing and has that mean ε, and the sunlight is AM1.5G. The sphere is far smaller than the wavelength, and a value for a range is a mean over photon energy.", "The lowest plasmon is taken as the first energy at which ε₁ rises through zero with an ε₂ under 2, or under 5 if that zero is sharp. The strongest peak of energy loss can lie far higher. Over 8 eV ε₁ often grazes zero, so the plasmon can be many eV wide, and another zero could have counted. Its energy hasn't been tested against measurement."], "values": {"unscreened_plasma_energy_of_free_electrons_eV": 3.05, "least_unscreened_plasma_energy_over_polarisations_eV": 2.3, "polarisation_of_plasmon_and_onset": "across c", "lowest_plasmon_eV": 19.12, "interband_onset_eV": null, "reflectance_percent": {"450 nm": 38, "550 nm": 49, "633 nm": 54, "650 nm": 54}, "permittivity_at_633_nm": {"ε1": -2.6, "ε2": 18}, "interband_ε2": {"0.5 eV": 49, "0.75 eV": 40, "1 eV": 34, "1.25 eV": 32, "1.5 eV": 29, "2 eV": 17, "3 eV": 9.6, "5 eV": 10}, "plasmonic_quality_−ε1/ε2_at_633_nm": 0.15, "colour_CIELAB": {"L*": 75, "a*": 2, "b*": 12, "C*": 12}, "sunlight_absorbed_by_an_opaque_piece_percent": 45, "daylight_through_a_10_nm_film_percent": 32, "width_of_hyperbolic_range_eV": 0.0, "absorption_of_a_small_sphere_in_water_um2_per_um3": {"400 to 700 nm": 18, "700 to 1350 nm": 5.4}, "mean_interband_ε2_from_800_to_2500_nm": 36}, "structure": {"cell": {"a": 3.803, "c": 12.74}, "sites": [["Hf", "1a", 0, 0, 0], ["Hf", "1a", 0, 0, 0.2643], ["Hf", "1b", "1/3", "2/3", 0.498], ["Zr", "1b", "1/3", "2/3", 0.7654], ["As", "1a", 0, 0, 0.629], ["As", "1b", "1/3", "2/3", 0.1326], ["As", "1c", "2/3", "1/3", 0.3811], ["As", "1c", "2/3", "1/3", 0.8849]], "relaxed_in": "r²SCAN", "starting_structure": "a calculated one from the Open Quantum Materials Database"}, "ground_state": {"method": "r²SCAN", "program": "dft", "energy_above_hull_meV_per_atom": 0, "magnetic_order": "none"}, "notes_on_the_results": {"notes": ["The free electrons' plasma energy is 3.05 eV (3.4 across c and 2.3 along c). The plasmon is given for light polarised across c, where the crystal conducts best. That polarisation's ε₁ first rises through zero at 1.84 eV, but with an ε₂ of 15 that is too damped to count as a plasmon. The lowest zero that is sharp, or has little loss, is the plasmon at 19.12 eV.", "Up to 8 eV, the mean ε₂ of the transitions between bands has a local peak of 11 at 3.4 eV. For light polarised across c, the ε₂ of the transitions between bands is already over 1 at 0.3 eV, the lowest energy that is looked at, so no onset is given. A clear window, in which it stays under 1 just above the plasmon, is looked for only where the plasmon lies under 5 eV.", "At 633 nm, by axis, ε is −0.03 + 15i across c and −7.7 + 23i along c. Depending on the polarisation, it reflects 49% across c and 63% along c, a contrast of 14 points.", "The absorption of a small sphere of it in water has no strong, clear peak between 0.5 and 5 eV, but rises to 45 μm² per μm³ by 5 eV. The sphere's plasmon needs ε₁ near −3.5 and a small ε₂.", "From 0.3 eV, the lowest energy that is looked at, to 1.50 eV, ε₁ is negative for one polarisation and positive for another, and that is the widest of several such stretches. But to count as hyperbolic it has to be larger in size than ε₂ in both, and no such range is 0.05 eV wide. Within that stretch it comes nearest at 0.55 eV, where ε is −15 + 52i across c and 15 + 52i along c."]}, "run_times": {"this_property": ["r²SCAN single point with independent-particle optics (8 atoms, 576 k-points, 145 bands, k·p interpolation between the k-points): 94 s on 4 vCPUs (AMD EPYC)."]}}